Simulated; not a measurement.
{"formula": "La3NbO7", "space_group": "Cmcm", "property": "Seebeck coefficient against doping and temperature", "of": {"carriers": "holes"}, "method": {"name": "Boltzmann equation at a constant relaxation time, on HSE06's bands with spin–orbit coupling, as our own script fitted them to its levels and r²SCAN's", "program": "The DFT code and BoltzTraP2 26.3.1", "known_error": "In our only tests with gaps over 1 eV in r²SCAN, on three oxides and TiCoSb, whose gaps reach 2.2 eV, it fell short of all 14 measured coefficients, typically by a third."}, "notes": ["BoltzTraP2 interpolated the bands from 253 k-points that symmetry leaves distinct, and misses further points near the edges by about 1 meV.", "Each mass is that of one parabolic band with as many holes and the same conductivity or Seebeck coefficient.", "The values without an axis are for grains of all orientations side by side.", "While one sign of carrier conducts, the coefficient depends on how the relaxation time changes with energy, and not on its length. The second set of values has scattering in proportion to the density of states, which in doped crystals missed measurements by more, nearly always falling short, and sometimes had the wrong sign.", "The highest power factor is sought among the dopings of 10¹⁷ to 10²¹ per cm³ that give the coefficient the carriers' own sign, and leave the Fermi level within 0.5 eV of the gap.", "Doping only moves the Fermi level in the static crystal's bands, which is crude at 10²¹ per cm³. Phonon drag and polarons are left out, and whether the crystal can be so doped or so heated isn't calculated.", "The remaining notes are on the crystal's structure and ground state.", "A measured crystal that otherwise matches it is reported with a distortion to a lower symmetry, which the calculated one lacks.", "In a wide-gap oxide of Ti, V, Nb, Ta, Mo or W, the gap in r²SCAN is typically 0 to 15% below the measured edge of absorption, by our tests."], "values": {"net_doping_per_cm3": [1e+18, 1e+19, 1e+20, 1e+21], "seebeck_coefficient_microvolt_per_K": {"300 K": [614, 416, 222, 70], "600 K": [700, 502, 306, 128], "900 K": [753, 554, 357, 169]}, "seebeck_coefficient_with_scattering_by_density_of_states_microvolt_per_K": {"300 K": [568, 371, 182, 24], "600 K": [645, 446, 250, 63], "900 K": [693, 494, 297, 104]}, "seebeck_coefficient_by_axis_microvolt_per_K": {"a": {"300 K": [635, 438, 244, 97], "600 K": [737, 539, 342, 163], "900 K": [785, 586, 389, 196]}, "b": {"300 K": [607, 409, 216, 57], "600 K": [684, 486, 289, 106], "900 K": [732, 534, 336, 146]}, "c": {"300 K": [615, 417, 222, 74], "600 K": [707, 508, 313, 142], "900 K": [768, 570, 374, 189]}}, "conductivity_over_relaxation_time_1e18_per_ohm_m_s": {"300 K": [0.014, 0.14, 1.4, 12], "600 K": [0.012, 0.12, 1.1, 9.4], "900 K": [0.0085, 0.085, 0.84, 7.1]}, "conductivity_over_relaxation_time_by_axis_1e18_per_ohm_m_s": {"a": {"300 K": [0.0083, 0.083, 0.86, 9.7], "600 K": [0.0088, 0.088, 0.88, 8.8], "900 K": [0.0076, 0.076, 0.76, 7.1]}, "b": {"300 K": [0.028, 0.28, 2.8, 21], "600 K": [0.022, 0.22, 2.1, 16], "900 K": [0.015, 0.15, 1.4, 11]}, "c": {"300 K": [0.0052, 0.052, 0.51, 4.2], "600 K": [0.0044, 0.043, 0.43, 3.6], "900 K": [0.0034, 0.034, 0.33, 2.9]}}, "fermi_level_below_the_valence_band_top_eV": {"300 K": [-0.12, -0.06, 0.0, 0.13], "600 K": [-0.3, -0.18, -0.06, 0.09], "900 K": [-0.52, -0.34, -0.16, 0.04]}, "conductivity_mass_in_electron_masses": {"300 K": [2.0, 2.0, 2.0, 2.4], "600 K": [2.4, 2.4, 2.5, 3.0], "900 K": [3.3, 3.3, 3.4, 4.0]}, "seebeck_mass_in_electron_masses": {"300 K": [2.5, 2.5, 2.5, 2.4], "600 K": [2.5, 2.5, 2.5, 2.5], "900 K": [2.5, 2.5, 2.5, 2.4]}, "highest_power_factor_over_relaxation_time_1e10_W_per_m_K2_s": {"300 K": 7.8, "600 K": 16, "900 K": 20}, "doping_at_that_power_factor_per_cm3": {"300 K": 3e+20, "600 K": 6e+20, "900 K": 8e+20}, "seebeck_coefficient_at_that_power_factor_microvolt_per_K": {"300 K": 149, "600 K": 166, "900 K": 183}, "gap_of_these_bands_eV": 4.34}, "structure": {"cell": {"a": 11.194, "b": 7.56, "c": 7.785}, "sites": [["La", "4a", 0, 0, 0], ["La", "8g", 0.2257, 0.3004, 0.25], ["Nb", "4b", 0, 0.5, 0], ["O", "4c", 0, 0.435, 0.25], ["O", "8g", 0.1301, 0.0254, 0.25], ["O", "16h", 0.1244, 0.3149, 0.534]], "relaxed_in": "r²SCAN", "starting_structure": "a calculated one from the Materials Project"}, "ground_state": {"method": "r²SCAN", "program": "dft", "energy_above_hull_meV_per_atom": 0, "magnetic_order": "none"}, "notes_on_the_results": {"notes": ["The bands are r²SCAN's, corrected by a fit to HSE06's own levels at 38 k-points. Near the edges the fit misses a point that is left out of it by about 3 meV, on average.", "The bands have a gap of 4.34 eV, against a gap of 3.34 eV in r²SCAN with spin–orbit coupling. HSE06 places f bands only roughly, so these results would be unreliable if the narrow f bands of La lay near a band edge, which this calculation doesn't tell.", "Within 0.3 eV of their top, the valence bands have maxima at the zone-boundary point k = (1, 0, 0) (one valley). Here k is in the reciprocal axes of the conventional cell. Valleys with a barrier of under 15 meV between them count as one."]}, "run_times": {"this_property": ["r²SCAN+SOC single point with band energies, 6 runs (22 atoms, 36 k-points): from 50 s (bands at 8 k-points) to 6.0 min (bands at 78 k-points) on 16 vCPUs, summing to 19 min.", "Gaussian-process model of a hybrid's correction to the bands, 3 runs: 2 to 3 s each on 4 vCPUs (AMD EPYC), summing to 7 s.", "HSE06+SOC single point with band energies, 5 runs (22 atoms, 3×3×3 k-mesh, bands at 6 k-points, light settings): 7.3 to 9.3 min each on 32 vCPUs (AMD EPYC), summing to 43 min.", "BoltzTraP2, band interpolation and Boltzmann transport (22 atoms, 22 bands, 253 irreducible k-points): 7 s on 4 vCPUs (AMD EPYC).", "BoltzTraP2, band interpolation and search for valleys (22 atoms, 22 bands, 253 irreducible k-points): 3 s on 4 vCPUs (AMD EPYC).", "Together these used 28 vCPU-hours."]}}